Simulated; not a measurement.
{"formula": "C3H4N8O4", "space_group": "P-1", "property": "refractive index and optical absorption", "method": {"name": "r²SCAN+rVV10 by independent particles, moved to HSE06's gap, without excitons, local fields, phonons or spin–orbit coupling", "program": "dft", "known_error": "In our tests on three crystals of molecules or rare-gas atoms the refractive index was 6 to 9% too high, partly because their relaxed cells are denser than the measured ones."}, "notes": ["Local fields, which are strong in a molecule or a molecular ion, would lower the index most along its bonds, and can halve the birefringence, though they hardly changed a carbonate's.", "The onsets rest on HSE06's gap, which is too narrow in such crystals, and leave out excitons, which lower a real edge and so take back much of that error, or reverse it. In our two tests, that gap lay 0.3 and 0.4 eV above the measured edge of absorption.", "Coordinates of k are in the reciprocal axes of the conventional cell.", "The remaining notes are on the crystal's structure and ground state.", "In a crystal of molecules, the gap in r²SCAN+rVV10 was typically 35 to 45% narrower than by G₀W₀ in our tests."], "structure": {"cell": {"a": 7.348, "b": 7.366, "c": 8.674, "alpha": 92.48, "beta": 103.45, "gamma": 119.6}, "sites": [["C", "2i", 0.1619, 0.4343, 0.22], ["C", "2i", 0.2675, 0.8189, 0.203], ["C", "2i", 0.337, 0.6603, 0.2496], ["H", "2i", 0.0403, 0.3869, 0.7953], ["H", "2i", 0.0145, 0.8711, 0.1721], ["H", "2i", 0.3742, 0.1207, 0.1726], ["H", "2i", 0.4255, 0.9505, 0.8019], ["O", "2i", 0.3431, 0.3372, 0.7583], ["O", "2i", 0.3655, 0.0864, 0.5271], ["O", "2i", 0.3885, 0.6223, 0.5257], ["O", "2i", 0.4529, 0.6732, 0.0205], ["N", "2i", 0.0045, 0.8985, 0.8265], ["N", "2i", 0.0395, 0.6318, 0.7702], ["N", "2i", 0.0644, 0.7617, 0.1879], ["N", "2i", 0.1399, 0.8415, 0.7998], ["N", "2i", 0.1887, 0.2722, 0.186], ["N", "2i", 0.4156, 0.0079, 0.1896], ["N", "2i", 0.4684, 0.7403, 0.4371], ["N", "2i", 0.4975, 0.3297, 0.8364]], "relaxed_in": "r²SCAN+rVV10", "starting_structure": "a measured one from the Crystallography Open Database"}, "values": {"refractive_index_at_long_wavelengths": 1.73, "electronic_permittivity": 2.99, "refractive_index_at_589_nm": 1.76, "refractive_index_at_589_nm_by_polarisation": {"at 29° from c": 1.63, "at 36° from b": 1.74, "at 52° from a": 1.9}, "birefringence_at_long_wavelengths": 0.244, "birefringence_at_589_nm": 0.267, "abbe_number": 30, "onset_of_direct_absorption_at_1_per_μm_eV": 4.41, "onset_above_band_gap_eV": 0.12, "onset_of_direct_absorption_at_10_per_μm_eV": 4.52, "direct_absorption_at_589_nm_per_μm": 0, "efficiency_of_an_ideal_solar_cell_0.5_μm_thick_by_direct_absorption_percent": 0.0}, "ground_state": {"method": "r²SCAN+rVV10", "program": "dft", "energy_above_hull_meV_per_atom": 565, "magnetic_order": "none"}, "notes_on_the_results": {"notes": ["Every transition is moved up by 1.17 eV, which makes the least direct gap 4.35 eV, as in HSE06. The band gap in HSE06 is 4.29 eV, and without phonons nothing is absorbed between the two.", "The transition across r²SCAN+rVV10's least direct gap, at the zone-boundary point k = (0.5, 0, −0.5), is forbidden or nearly so: its Kane energy 2|p|²/m is under 0.01 eV. The first transition at that point whose mean Kane energy is 1 eV or more lies 1.68 eV higher.", "Some polarisation reaches 1 per μm at 4.38 eV, and at 4.50 eV all of them do, a spread of 0.12 eV. The first polarisation lies at 41° from a and the last at 32° from b, 82° apart.", "Up to 11 eV, the mean ε₂, smoothed by 0.1 eV, has peaks of 0.64 at 4.6 eV, 4.9 at 6.4 eV, 4.0 at 7.5 eV and 1.2 at 9.9 eV.", "The remaining notes are on the crystal's structure and ground state.", "Its volume ends 5% smaller than in the measured structure from which it began. The calculation leaves out thermal and zero-point expansion."]}, "run_times": {"this_property": ["HSE06 single point with band energies (38 atoms, 18 k-points, bands at 6 k-points): 29 s on 16 vCPUs (Intel Xeon).", "r²SCAN+rVV10 single point with independent-particle optics (38 atoms, 48 k-points, 174 bands, k·p interpolation between the k-points): 29 s on 16 vCPUs (AMD EPYC).", "r²SCAN+rVV10 single point with independent-particle optics (38 atoms, 48 k-points, 1 k-point for the optics, 54 empty bands): 19 s on 16 vCPUs (Intel Xeon).", "Together these used 21 vCPU-minutes."]}}